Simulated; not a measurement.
{"title": "SiH₂Cl₂(g) → SiHCl₂* + H*, at two neighbouring atoms of a step's edge (bare C and bare C) on otherwise H-covered 4H-SiC(0001) with bilayer steps", "sort": "dissociative adsorption", "process": "epitaxy on 4H-SiC from the vapour, or its doping, pretreatment or contamination", "equation": "SiH₂Cl₂(g) → SiHCl₂* + H*", "surface": "H-covered 4H-SiC(0001) with bilayer steps: the face that ends in Si, with a strip of the top bilayer, four zigzag chains wide, that runs along ⟨11-20⟩ and repeats every eight. The slab is two atomic layers thinner between the strips. The site is at the edge that ends in atoms with one dangling bond each. At the other edge, a top atom of Si is bonded to the lower terrace, and one of C bears two H. The terraces are far narrower than an off-axis wafer's, and only one of the polytype's two sorts of bilayer is on top. Each dangling bond bears H, except at the reacting site. The site is two neighbouring atoms of a step's edge (C and C), which are bare. What it costs to uncover a site isn't counted. In the equation, * marks a group on the surface.", "molecules": ["dichlorosilane"], "series": [{"series": "dissociative adsorption, as the face changes (reaction: SiH₂Cl₂(g) → SiHCl₂* + H*; crystal: 4H-SiC; cover of the other sites: H)", "what_changes": "the face", "here": "(0001) with bilayer steps, at two neighbouring atoms of a step's edge (bare C and bare C)"}, {"series": "dissociative adsorption, as the reaction changes (crystal: 4H-SiC; face: (0001) with bilayer steps; cover of the other sites: H; at two neighbouring atoms of a step's edge (bare C and bare C))", "what_changes": "the reaction", "here": "SiH₂Cl₂(g) → SiHCl₂* + H*"}, {"series": "dissociative adsorption, as the site changes (reaction: SiH₂Cl₂(g) → SiHCl₂* + H*; crystal: 4H-SiC; face: (0001) with bilayer steps; cover of the other sites: H)", "what_changes": "the site", "here": "at two neighbouring atoms of a step's edge (bare C and bare C)"}], "method": {"slab": "The slab has 6 atomic layers, and was built at the bulk's r²SCAN+rVV10 lattice constants. Its lowest two layers are held, as is the underside's ending of H. The top's reconstruction and cover were chosen, and weren't tested against others. For this record DFT relaxed all but the 96 held atoms of the slab's 222 (Si₈₀C₈₀H₆₂), in a periodic cell of 12.30 by 21.30 Å at 90° (2.62 nm²) that is 22.5 Å high.", "dft": "Plane-wave PAW DFT in our DFT code, with a cutoff of 510 eV (around which the plane waves fade out), the single k-point (0.25, 0.25), Gaussian smearing of 0.02 eV and a dipole correction. Each gas is one molecule in a box, at the same cutoff. Structures were converged on r²SCAN+rVV10's own forces, to 0.03 eV/Å unless a doubt says otherwise, by our optimiser, in which a learned potential only chooses the next point. Each energy is then a single point with a search for lower electronic states, magnetic ones included. The values in HSE06-D3(BJ), rev-vdW-DF2, RPBE and ωB97M-V are such single points on r²SCAN+rVV10's structures, and not those methods' own minima or saddles. RPBE has no dispersion term, so can put a state that dispersion binds, as it does a large adsorbed molecule, far too high.", "search": "Paths were searched with the potential PET-MAD (PET-MAD-S 1.6, learned from r²SCAN without spin), with D3(BJ) added. From 2 choices of reacting atoms it relaxed 96 poses with the bonds half made, tried to climb from 2 of them to saddles, and drove the bonds from 10 other starts, and found 5 paths, repeats included. One of the lowest paths was then tried in DFT. Each saddle has a negative curvature in DFT, and was followed down on both sides. A lower path, or another reaction altogether, may exist. Any barrier between the gas and the path's start wasn't searched for in DFT.", "zero_point_terms": "They are harmonic, from the vibrations of 15 atoms at and around the reacting bonds, with all the others held. Each is for r²SCAN+rVV10's own states, and needn't suit a method whose value is between others.", "warnings": "The optimiser's points go through the program's interface for dynamics, which can warn of a trajectory's energy whenever the search jumps to an unrelated structure. A real change of electronic state at a given structure shows against its single point, and is then listed as a doubt."}, "known_errors": ["This sort of step missed our check against measurements. Against 3 measured activation energies of hydrides' and HCl's sticking on Si(001) and Ge(001), with zero-point terms added and the lowest of our mechanisms for each, r²SCAN+rVV10 was off by 0.33 eV on average (98% of their mean size), and too low in each. On the same structures the error was 0.26 eV (77%) in HSE06-D3(BJ), 0.21 eV (62%) in rev-vdW-DF2, 0.19 eV (57%) in RPBE. An apparent activation energy of sticking is only a rough measure of the saddle's energy from the gas.", "In 94 random steps of this kind, a second search with two to four times the tries found a path more than 0.1 eV lower, or one with no barrier, in 6, where barriers averaged 1.0 eV. Six slower ones hadn't ended, and neither search can find a mechanism that wasn't among its routes.", "On our structures, mostly of non-metals, VASP's single points repeated 133 of r²SCAN+rVV10's barriers to 0.008 eV on average (1% of their mean size), and 159 reaction energies to 0.012 eV (1%). A finer k-mesh moved such values by under 0.01 eV on average (under 1%), and by 0.17 eV at most.", "Energies are electronic ones, extrapolated to no smearing, with no zero-point, thermal or entropy terms and no spin–orbit coupling. They hold for this slab and coverage, and the slab's size wasn't varied for this case."], "doubts": ["Some of these results are doubtful; see the notes after them."], "reacting_bonds": {"site_and_mechanism": "SiHCl₂ goes to a surface C atom and H to the other", "bonds_to_form": ["Si223–C30", "H226–C31"], "bonds_to_break": ["Si223–H226"]}, "outcome": "One saddle was found on the path.", "values": [{"quantity": "barrier, for a part of the step", "definition": "The energy of the saddle less that of the path's start.", "eV": {"r²SCAN+rVV10": 0.23, "HSE06-D3(BJ)": 0.18, "rev-vdW-DF2": 0.16, "RPBE": 0.38, "ωB97M-V": 0.36}, "agreement": "The slab's 4 methods with dispersion span 0.20 eV, or 87% of r²SCAN+rVV10's value.", "zero_point_term_to_add_eV": {"r²SCAN+rVV10": -0.09}}, {"quantity": "saddle's energy from the gas, for a part of the step", "definition": "The energy of the saddle less that of the reactants apart. It's negative where the saddle lies below the gas's level.", "eV": {"r²SCAN+rVV10": -0.06, "HSE06-D3(BJ)": -0.27, "rev-vdW-DF2": -0.15, "RPBE": 0.56, "ωB97M-V": -0.01}, "agreement": "The slab's 4 methods with dispersion agree on the sign, and span 0.26 eV. RPBE, without dispersion, has the opposite sign to r²SCAN+rVV10.", "zero_point_term_to_add_eV": {"r²SCAN+rVV10": -0.09}}, {"quantity": "reverse barrier, for a part of the step", "definition": "The energy of the saddle less that of the path's end.", "eV": {"r²SCAN+rVV10": 3.55, "HSE06-D3(BJ)": 3.83, "rev-vdW-DF2": 3.56, "RPBE": 3.22, "ωB97M-V": 4.14}, "agreement": "The slab's 4 methods with dispersion span 0.59 eV, or 17% of r²SCAN+rVV10's value.", "zero_point_term_to_add_eV": {"r²SCAN+rVV10": -0.23}}, {"quantity": "largest rise", "definition": "Each method's own largest rise from one state to a later one, between the reactants and the products, among the states that it calculated. In r²SCAN+rVV10 it's from the path's start to the saddle.", "eV": {"r²SCAN+rVV10": 0.23, "HSE06-D3(BJ)": 0.18, "rev-vdW-DF2": 0.16, "RPBE": 0.56, "ωB97M-V": 0.36}, "agreement": "The slab's 4 methods with dispersion span 0.20 eV, or 87% of r²SCAN+rVV10's value.", "zero_point_term_to_add_eV": {"r²SCAN+rVV10": -0.09}}, {"quantity": "adsorption energy", "definition": "The energy of the path's start less that of the reactants apart. It's negative where the gas binds, before it reacts. Only places near the reacting sites were searched.", "eV": {"r²SCAN+rVV10": -0.29, "HSE06-D3(BJ)": -0.45, "rev-vdW-DF2": -0.3, "RPBE": 0.18, "ωB97M-V": -0.37}, "agreement": "The slab's 4 methods with dispersion agree on the sign, and span 0.16 eV, or 55% of r²SCAN+rVV10's value. RPBE, without dispersion, has the opposite sign to r²SCAN+rVV10.", "zero_point_term_to_add_eV": {"r²SCAN+rVV10": 0.01}}, {"quantity": "reaction energy", "definition": "The energy of the path's end less that of the reactants apart. It's negative where the step releases energy. The product is the minimum in which this path ends, and may not be the lowest.", "eV": {"r²SCAN+rVV10": -3.61, "HSE06-D3(BJ)": -4.1, "rev-vdW-DF2": -3.7, "RPBE": -2.66, "ωB97M-V": -4.15}, "agreement": "The slab's 4 methods with dispersion agree on the sign, and span 0.54 eV, or 15% of r²SCAN+rVV10's value. RPBE, without dispersion, has the same sign as r²SCAN+rVV10.", "zero_point_term_to_add_eV": {"r²SCAN+rVV10": 0.15}}, {"quantity": "reaction energy to the lowest product found", "definition": "The same equation's energy, to the lowest product of a separate search over sites and conformers, which a learned potential proposed and DFT relaxed. No path to that product was calculated. This case's series take this value. Its route or site, before it relaxed: SiHCl₂ goes to a surface C atom and H to the other. In it C30 is bonded to Si223, Si15, Si14 and Si46; C31 is bonded to H226, Si16, Si47 and Si15; Si223 is bonded to H227, C30, Cl224 and Cl225; H226 is bonded to C31.", "eV": {"r²SCAN+rVV10": -3.77, "HSE06-D3(BJ)": -4.26, "rev-vdW-DF2": -3.86, "RPBE": -2.76, "ωB97M-V": -4.34}, "agreement": "The slab's 4 methods with dispersion agree on the sign, and span 0.57 eV, or 15% of r²SCAN+rVV10's value. RPBE, without dispersion, has the same sign as r²SCAN+rVV10."}], "notes": ["Where two minima follow each other on the path, the saddle between them wasn't located. They can differ in conformation or in bonding.", "No rate is given, since the barrier or the vibrations that were calculated don't support one.", "rev-vdW-DF2's values are less sure, since the program warned of the saddle (changed order)."], "states": {"about": "All of these are r²SCAN+rVV10's, unless a key names another method. An atom's number is its place in the cell, and a bonded neighbour is any atom within about 1.3 times the sum of the covalent radii, which at a saddle can be a mere contact. Energies count from the surface before the step, with any arriving gas far away. An imaginary wavenumber is from DFT's curvature along a direction that the optimiser's model gave, so its size is a lower limit. Stiff vibrations are the harmonic ones above 1300 cm⁻¹, of the atoms around the reacting bonds alone. Bader's charges are left out where their basins were doubtful, and on a slab with covalent bonds between like atoms, where their signs can mislead. Löwdin's are on another scale, and are too positive by the electrons that their orbitals miss, as their mean shows. Atoms' moments are Hirshfeld's. A slab's gap and edges are those of the whole thin slab at its k-points, surface states and underside included, so they aren't the material's own. Those points omit Γ, so they can overstate even the slab's gap, and serve only to compare states. Where a molecule has no bound empty level, its LUMO is a state of its box. The dipole is the whole cell's, and is positive where its positive end is on top.", "in_order": [{"state": "the surface before the step", "is": "a minimum", "stiff_vibrations_per_cm": [2179, 2180, 2191], "bonded_neighbours_Å": {"C30": "Si15 1.84, Si14 1.85, Si46 1.85", "C31": "Si15 1.84, Si16 1.85, Si47 1.85"}, "loewdin_charges_e": {"C30": -0.78, "C31": -0.78, "mean of all atoms": 0.04}, "moments_muB": {"cell": 2.0, "C31": 0.61, "C30": 0.61, "Si15": 0.11}, "gap_eV": {"r²SCAN+rVV10": 1.62, "HSE06-D3(BJ)": 2.3}, "band_edges_from_the_vacuum_eV": {"r²SCAN+rVV10": {"highest_filled": -5.94, "lowest_empty": -4.33}, "HSE06-D3(BJ)": {"highest_filled": -6.32, "lowest_empty": -4.02}}, "dipole_e_Å": -2.42}, {"state": "the arriving gas", "is": "a molecule of SiH₂Cl₂", "lengths_Å": {"Si223–H226": 1.47}, "stiff_vibrations_per_cm": [2268, 2280], "bonded_neighbours_Å": {"Si223": "H226 1.47, H227 1.47, Cl224 2.04, Cl225 2.04", "H226": "Si223 1.47"}, "loewdin_charges_e": {"Si223": 0.97, "H226": -0.08, "mean of all atoms": 0.07}, "homo_lumo_gap_eV": {"r²SCAN+rVV10": 7.38, "HSE06-D3(BJ)": 8.03}}, {"state": "the path's start", "is": "a minimum", "energy_eV": -0.29, "lengths_Å": {"Si223–C30": 4.12, "H226–C31": 2.79, "Si223–H226": 1.48}, "stiff_vibrations_per_cm": [2172, 2179, 2183, 2246, 2258], "bonded_neighbours_Å": {"C30": "Si15 1.84, Si14 1.85, Si46 1.85", "C31": "Si15 1.84, Si16 1.85, Si47 1.85", "Si223": "H226 1.48, H227 1.48, Cl224 2.04, Cl225 2.04", "H226": "Si223 1.48"}, "loewdin_charges_e": {"C30": -0.78, "C31": -0.78, "Si223": 0.94, "H226": -0.1, "mean of all atoms": 0.04}, "moments_muB": {"cell": 2.0, "C31": 0.6, "C30": 0.6}, "gap_eV": {"r²SCAN+rVV10": 1.57, "HSE06-D3(BJ)": 2.25}, "dipole_e_Å": -2.59}, {"state": "the saddle", "is": "a saddle", "energy_eV": -0.06, "lengths_Å": {"Si223–C30": 4.11, "H226–C31": 1.57, "Si223–H226": 1.64}, "angles_deg": {"H226–Si223–C30": 55, "Si223–H226–C31": 156}, "imaginary_wavenumber_per_cm": 1051, "stiff_vibrations_per_cm": [2171, 2181, 2197, 2219], "bonded_neighbours_Å": {"C30": "Si15 1.84, Si14 1.85, Si46 1.85", "C31": "Si15 1.85, Si16 1.86, Si47 1.87", "Si223": "H227 1.48, H226 1.64, Cl225 2.04, Cl224 2.05", "H226": "Si223 1.64"}, "loewdin_charges_e": {"C30": -0.78, "C31": -0.84, "Si223": 0.85, "H226": -0.01, "mean of all atoms": 0.04}, "moments_muB": {"cell": 2.0, "C30": 0.6, "C31": 0.4, "Si223": 0.21}, "gap_eV": {"r²SCAN+rVV10": 1.22, "HSE06-D3(BJ)": 1.89}, "dipole_e_Å": -2.52}, {"state": "intermediate 1", "is": "a minimum", "energy_eV": -0.78, "lengths_Å": {"Si223–C30": 4.75, "H226–C31": 1.1, "Si223–H226": 2.7}, "stiff_vibrations_per_cm": [2166, 2175, 2181, 2187, 2973], "bonded_neighbours_Å": {"C30": "Si15 1.85, Si14 1.85, Si46 1.85", "C31": "H226 1.10, Si15 1.87, Si16 1.88, Si47 1.88", "Si223": "H227 1.49, Cl225 2.05, Cl224 2.06", "H226": "C31 1.10"}, "loewdin_charges_e": {"C30": -0.78, "C31": -0.93, "Si223": 0.73, "H226": 0.18, "mean of all atoms": 0.04}, "moments_muB": {"cell": 0.0, "C30": -0.6, "Si223": 0.59}, "gap_eV": {"r²SCAN+rVV10": 1.53, "HSE06-D3(BJ)": 2.23}, "dipole_e_Å": -2.51}, {"state": "the path's end", "is": "a minimum", "energy_eV": -3.61, "lengths_Å": {"Si223–C30": 1.9, "H226–C31": 1.1, "Si223–H226": 3.33}, "stiff_vibrations_per_cm": [2177, 2180, 2185, 2297, 3035], "bonded_neighbours_Å": {"C30": "Si223 1.90, Si15 1.92, Si14 1.92, Si46 1.98", "C31": "H226 1.10, Si15 1.87, Si47 1.87, Si16 1.87", "Si223": "H227 1.47, C30 1.90, Cl224 2.06, Cl225 2.06", "H226": "C31 1.10"}, "loewdin_charges_e": {"C30": -0.98, "C31": -0.95, "Si223": 0.99, "H226": 0.21, "mean of all atoms": 0.04}, "gap_eV": {"r²SCAN+rVV10": 3.33, "HSE06-D3(BJ)": 3.95}, "dipole_e_Å": -2.54}]}, "structures": {"about": "Positions in Å of the reacting groups and the atoms that hold them, with the vacuum along +z. The slab is periodic in its plane, so two bonded atoms may be printed a cell apart. The minima and saddles are r²SCAN+rVV10's.", "the path's start": "Si14 3.06 8.78 12.76; Si15 6.15 8.79 12.77; Si16 9.24 8.78 12.76; C30 4.61 9.50 12.06; C31 7.69 9.50 12.06; Si46 4.61 9.75 10.23; Si47 7.69 9.75 10.23; Si223 6.49 12.14 14.60; Cl224 6.69 11.51 16.53; Cl225 6.46 14.18 14.53; H226 7.66 11.66 13.84; H227 5.21 11.63 14.07", "the saddle": "Si14 3.06 8.78 12.76; Si15 6.16 8.76 12.76; Si16 9.23 8.76 12.76; C30 4.61 9.50 12.06; C31 7.69 9.57 12.11; Si46 4.61 9.75 10.23; Si47 7.69 9.76 10.25; Si223 7.21 11.82 14.25; Cl224 7.97 10.96 15.94; Cl225 7.85 13.76 14.17; H226 7.65 10.87 12.99; H227 5.73 11.81 14.35", "the path's end": "Si14 3.04 8.72 12.76; Si15 6.19 8.72 12.76; Si16 9.23 8.76 12.74; C30 4.61 9.71 12.30; C31 7.69 9.61 12.10; Si46 4.61 9.79 10.32; Si47 7.69 9.74 10.24; Si223 4.61 10.87 13.81; Cl224 6.25 12.08 14.14; Cl225 2.98 12.08 14.14; H226 7.68 10.62 12.53; H227 4.61 10.00 14.99"}, "notes_on_the_results": {"doubts": ["The total spin changes between the saddle and intermediate 1. The crossing between the spin states wasn't calculated, and may lie higher or slow the step."]}, "run_times": ["relaxations with the learned potential PET-MAD and D3(BJ) (222 atoms): 36 s on 8 vCPUs (Intel Xeon).", "r²SCAN+rVV10 relaxation in our DFT code, with the learned potential PET-MAD choosing the steps, 7 runs (222 to 227 atoms): 77 to 509 s each on 16 vCPUs (AMD EPYC).", "r²SCAN+rVV10 single point in our DFT code, with a search for lower electronic states, 11 runs (222 to 227 atoms): 264 to 488 s each on 16 vCPUs (AMD EPYC).", "search for the step's paths with the learned potential PET-MAD and D3(BJ) (227 atoms): 4,399 s on 16 vCPUs (AMD EPYC).", "r²SCAN+rVV10 relaxation of a molecule in our DFT code, with the learned potential PET-MAD choosing the steps (5 atoms): 17 s on 8 vCPUs (AMD EPYC).", "r²SCAN+rVV10 single point of a molecule in our DFT code, with a search for lower electronic states (5 atoms): 21 s on 8 vCPUs (AMD EPYC).", "r²SCAN+rVV10 search for saddles and their ends in our DFT code, with the learned potential PET-MAD choosing the steps (227 atoms): 7,808 s on 16 vCPUs (AMD EPYC).", "search for the lowest product with the learned potential PET-MAD and D3(BJ) (227 atoms): 308 s on 16 vCPUs (Intel Xeon).", "rev-vdW-DF2 single point in our DFT code, with a search for lower electronic states, 2 runs (222 to 227 atoms): 88 to 195 s each on 16 vCPUs (AMD EPYC).", "RPBE single point in our DFT code, with a search for lower electronic states, 2 runs (222 to 227 atoms): 121 to 178 s each on 16 vCPUs (AMD EPYC, Intel Xeon).", "HSE06-D3(BJ) single point in our DFT code, with a search for lower electronic states (227 atoms): 29 s on one H100.", "ωB97M-V single point in our DFT code, with a search for lower electronic states (227 atoms): 85 s on one H100.", "rev-vdW-DF2 single point of a molecule in our DFT code, with a search for lower electronic states (5 atoms): 11 s on 8 vCPUs (AMD EPYC).", "RPBE single point of a molecule in our DFT code, with a search for lower electronic states (5 atoms): 7 s on 8 vCPUs (AMD EPYC).", "HSE06-D3(BJ) single point of a molecule in our DFT code, with a search for lower electronic states (5 atoms): 16 s on 8 vCPUs (AMD EPYC).", "ωB97M-V single point of a molecule in our DFT code, with a search for lower electronic states (5 atoms): 42 s on 8 vCPUs (AMD EPYC).", "HSE06-D3(BJ) single point in our DFT code, with a search for lower electronic states (222 atoms): 53 s on one H200.", "ωB97M-V single point in our DFT code, with a search for lower electronic states (222 atoms): 100 s on one H200.", "rev-vdW-DF2 single points on 4 structures in our DFT code, with a search for lower electronic states (227 atoms): 842 s on 16 vCPUs (AMD EPYC).", "RPBE single points on 4 structures in our DFT code, with a search for lower electronic states (227 atoms): 604 s on 16 vCPUs (AMD EPYC).", "HSE06-D3(BJ) single points on 4 structures in our DFT code, with a search for lower electronic states (227 atoms): 124 s on one H200.", "ωB97M-V single points on 4 structures in our DFT code, with a search for lower electronic states (227 atoms): 373 s on one H200.", "r²SCAN+rVV10 force constants by finite differences in our DFT code, 5 runs (222 to 227 atoms): 1,788 to 3,189 s each on 16 vCPUs (AMD EPYC).", "r²SCAN+rVV10 force constants by finite differences in our DFT code (5 atoms): 58 s on 8 vCPUs (AMD EPYC)."]}